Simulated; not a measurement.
{"property": "formation energy and charge levels of a defect in a 2D semiconductor or insulator", "host": "monolayer PdSe₂ (pentagonal)", "formula": "PdSe2", "defect": "the atoms of CH on a site of Se", "symbol": "CH_Se", "series": ["Groups on a site of Se, in monolayer PdSe₂, with what is put in changing", "Monolayers with CH on the site of an anion, with the host changing"], "method": "Plane-wave PAW DFT in our DFT code, on a free-standing monolayer that repeats only in its plane, with no symmetry and no vibrations. r²SCAN+rVV10 made 88 rough relaxations in a cell of 48 sites at one k-point, from different sites, remade bonds, random moves and net spins, and from the lowest neutral shapes among 120 relaxations in the learned potential PET-MAD and in another. r²SCAN+rVV10 relaxed the lowest few at each charge in the main cell of 72 sites at Γ, and HSE06, which has no dispersion here, relaxed the lowest few of those, and each charge's shape at the next. r²SCAN+rVV10 also tried HSE06's lowest. rev-vdW-DF2 relaxed only r²SCAN+rVV10's lowest, or failing that HSE06's. Each of these three functionals has its own lattice, which is held. Forces were brought under 0.025 eV/Å. The charges from −2 to +2 were tried. The screened hybrid is a single point on HSE06's structure. It is r²SCAN with a share of exact exchange that follows the sheet's calculated screening, from 7% at short range to 100% at long range. Spin–orbit coupling is only in the values that name it, which are single points with any moment along the normal. Each listed charge's lowest state in the main cell was tested by our DFT code's search for lower electronic states. A charged cell is corrected to a lone defect by our own form of the dielectric-slab correction (after Komsa and others, Phys. Rev. X 4, 031044), with r²SCAN+rVV10's static polarisabilities and the far atoms' potentials. The large cell has 180 sites.", "lab_check_and_known_error": "This kind missed its lab check for levels, sites and ionisation energies, and passed it for the type of doping. The levels were measured by tunnelling in Mo and W dichalcogenides on substrates, while these sheets are free, and are themselves uncertain by 0.1 to 0.35 eV. With spin–orbit shifts added, HSE06's one-electron levels missed 21 measured depths by 0.30 eV on average (14% of the gap, against a mark of 10%), mostly by being shallower, and ordered 87% of clearly different pairs rightly. Its charge transition levels missed 12 by 0.29 eV (15%), the screened hybrid's by 0.27 (14%), and both ordered only 55% rightly. HSE06 had the measured type of doping in 24 of 26 cases, and the site, shape or spin in 10 of 14, some of them measured on thicker crystals, and two hosts' ionisation energies missed by 3% on average. Before doubtful measurements were set aside those were 25 of 29, 10 of 15 and, for three hosts, 6%. No formation energy was checked against a measurement. In r²SCAN+rVV10, and mostly in Mo and W dichalcogenides, a cell about twice as large moved formation energies and levels by 0.02 eV on average (under 1% of the mean energy or gap), though a shallow carrier's can move by 0.2. In that functional VASP repeated 49 formation energies to 0.02 eV on average (0.7% of their mean size), and 99 levels to under 0.01 eV (0.3% of the gap). In 59 cases from across this kind, a search with three times the starts found an HSE06 state that was over 0.1 eV lower (4% of a typical gap) at 10 of 195 charges, by up to 0.85 eV, though at none in a Mo or W dichalcogenide.", "definitions": "A defect counts as named while its guests stay near their sites and no other atom leaves its own by most of a bond. Other defects of the same atoms, such as swaps, weren't searched in full. Charge transition levels are thermodynamic, between the lowest shapes and spins found at each charge, and include the weakly screened energy of charging a sheet in vacuum. Of the band gaps, only the screened hybrid's and G₀W₀'s have that energy too, so a level just beyond another method's edge (a negative depth) can be inside a free sheet's gap. The screened hybrid's depths can be a few tenths of an eV too large, as its gap is mostly wider than G₀W₀'s and lacks spin–orbit coupling. A substrate or a dielectric would narrow the gap, and make donors and acceptors shallower. A carrier spreads over the cell if its mean weight on the outer half of the atoms is over 60% of that on all. A charge that is only such a carrier isn't counted, and a method that doesn't hold a charge has no value for its levels. A defect that is positive at mid-gap acts as a donor, and one that is negative as an acceptor, while a neutral one may still be a deep trap. There two charges are given where a level lies within 0.1 eV, and a neutral defect's spread carrier counts as given up. The screening length is 2π times the in-plane polarisability. One-electron levels are Kohn–Sham eigenvalues above that method's valence band, aligned by the far atoms with no charge correction. They're among the ten bands on either side of the last filled one, less those that spread over the cell. Without spin or spin–orbit coupling each holds two electrons. HSE06's solid reservoirs have r²SCAN+rVV10's cells, which are scaled to its own minimum unless they hold layers, chains or molecules. In a limit that is rich in one of the host's elements, the monolayer sets the other's, and no further compound is considered. A method in which the monolayer is unstable against its elements has no such limits. Heights count from the bent sheet, and nearest atoms are in Å from the defect's middle, with z along the normal. Moments are Hirshfeld's. A small v is a vacancy.", "notes": ["HSE06 suits metals poorly, so its formation energies that rest on metallic Pd are less sure, though the levels don't rest on that. In HSE06, r²SCAN+rVV10 and rev-vdW-DF2 that metal has a cohesion of about 3.0, 4.4 and 4.0 eV an atom.", "At the charge +2, r²SCAN+rVV10 didn't hold a further hole at the defect.", "At the charge -2, r²SCAN+rVV10 didn't hold a further electron at the defect.", "In HSE06 the charge +1 is stable over less than 0.15 eV, which is within the method's error."], "host_values": {"lattice_constants_Å": {"HSE06": [5.681, 5.846], "r²SCAN+rVV10": [5.642, 5.846], "rev-vdW-DF2": [5.678, 5.882]}, "bonds_in_HSE06_Å": {"Se–Se": [2.37], "Pd–Se": [2.43, 2.44]}, "band_gap_eV": {"HSE06": 2.21, "screened hybrid": 2.8, "r²SCAN+rVV10": 1.61, "rev-vdW-DF2": 1.39, "r²SCAN+rVV10 with spin–orbit coupling": 1.6, "G₀W₀ from r²SCAN, on HSE06's structure": 2.54}, "valence_band_from_the_vacuum_eV": {"HSE06": -5.97, "screened hybrid": -6.3, "r²SCAN+rVV10": -5.61, "rev-vdW-DF2": -5.6, "r²SCAN+rVV10 with spin–orbit coupling": -5.61}, "static_screening_length_in_r²SCAN+rVV10_Å": 28.5, "formation_energy_eV_per_formula_unit": {"HSE06": -1.3, "r²SCAN+rVV10": -0.51, "rev-vdW-DF2": -0.38}}, "formation_energy_when_neutral_eV": {"from graphite, H₂ gas and solid Se (P3_121)": {"HSE06": 3.25, "r²SCAN+rVV10": 2.93, "rev-vdW-DF2": 2.78, "r²SCAN+rVV10 in the large cell": 2.93}, "on the two limits": "They are lower bounds, since a guest's own compounds with the host's elements may form first, which can raise them by several eV.", "Se-rich, with C from graphite and H from H₂ gas": {"HSE06": 3.25, "r²SCAN+rVV10": 2.93, "rev-vdW-DF2": 2.78}, "Pd-rich, with C from graphite and H from H₂ gas": {"HSE06": 2.6, "r²SCAN+rVV10": 2.67, "rev-vdW-DF2": 2.59}}, "charge_with_the_Fermi_level_at_mid_gap": {"HSE06": "-1", "screened hybrid": "-1", "r²SCAN+rVV10": "-1", "rev-vdW-DF2": "-1"}, "charges_stable_within_the_gap": {"HSE06": [1, 0, -1], "screened hybrid": [1, 0, -1]}, "charge_transition_levels": [{"transition": "(+1/0)", "from_the_vacuum_eV": {"HSE06": -5.83, "screened hybrid": -5.84, "r²SCAN+rVV10": -5.82, "rev-vdW-DF2": -5.88, "r²SCAN+rVV10 with spin–orbit coupling": -5.82, "r²SCAN+rVV10 in the large cell": -5.82}, "above_the_valence_band_eV": {"HSE06": 0.14, "screened hybrid": 0.46, "r²SCAN+rVV10": -0.21, "rev-vdW-DF2": -0.29, "r²SCAN+rVV10 with spin–orbit coupling": -0.21, "r²SCAN+rVV10 in the large cell": -0.21}, "below_the_conduction_band_eV": {"HSE06": 2.07, "screened hybrid": 2.34, "r²SCAN+rVV10": 1.82, "rev-vdW-DF2": 1.68, "r²SCAN+rVV10 with spin–orbit coupling": 1.82, "r²SCAN+rVV10 in the large cell": 1.82}}, {"transition": "(0/-1)", "from_the_vacuum_eV": {"HSE06": -5.11, "screened hybrid": -5.1, "r²SCAN+rVV10": -4.97, "rev-vdW-DF2": -5.01, "r²SCAN+rVV10 with spin–orbit coupling": -4.97, "r²SCAN+rVV10 in the large cell": -4.97}, "above_the_valence_band_eV": {"HSE06": 0.87, "screened hybrid": 1.2, "r²SCAN+rVV10": 0.64, "rev-vdW-DF2": 0.59, "r²SCAN+rVV10 with spin–orbit coupling": 0.64, "r²SCAN+rVV10 in the large cell": 0.64}, "below_the_conduction_band_eV": {"HSE06": 1.35, "screened hybrid": 1.61, "r²SCAN+rVV10": 0.97, "rev-vdW-DF2": 0.8, "r²SCAN+rVV10 with spin–orbit coupling": 0.97, "r²SCAN+rVV10 in the large cell": 0.97}}], "agreement_of_the_methods": "HSE06, r²SCAN+rVV10 and rev-vdW-DF2 agree on the sign of the formation energy from the elements, and span 0.47 eV, or 14% of the largest. HSE06, screened hybrid, r²SCAN+rVV10 and rev-vdW-DF2 agree on its charge at mid-gap. From the vacuum, the 4 functionals' (+1/0) levels span 0.06 eV, or 3% of HSE06's gap. From the vacuum, the 4 functionals' (0/-1) levels span 0.14 eV, or 6% of HSE06's gap.", "states": [{"charge": 1, "method": "HSE06", "net_spin_μB": 0, "structure": "One C lies 0.53 Å inwards and 0.28 Å sideways from a site of Se, with 1 H at 1.13 Å, 1 Se at 1.80 Å and 1 Pd at 1.98 Å. From it, that site's other neighbours are 1 Pd at 2.62 Å. One H lies 0.09 Å outwards and 0.73 Å sideways from a site of Se, with 1 C at 1.13 Å and 1 Pd at 1.90 Å. The sheet bends by 0.2 Å across the cell.", "Bader_charges_e": ["C -0.40", "H +0.03"], "one_electron_levels_in_the_gap_eV": {"HSE06": ["1.13: empty, 43% on Se, 30% on Pd, 19% on C, 7% on H", "1.87: empty, 52% on Se, 41% on Pd, 5% on C", "1.97: empty, 51% on Se, 40% on Pd, 8% on C"], "r²SCAN+rVV10 with spin–orbit coupling": ["0.55 (×2): empty", "1.32 (×2): empty", "1.45 (×2): empty"]}, "charge_correction_eV": 0.66, "nearest_atoms": ["C -0.46 -0.13 0.28", "H 0.46 0.13 0.88", "Se -1.46 1.31 -0.11", "Pd 1.98 0.78 -0.06", "Pd -0.92 -2.04 -0.05", "Se 1.33 -2.74 0.65", "Se 1.49 2.99 0.87", "Se 2.58 -1.45 -0.89", "Se -3.19 -1.50 -0.80", "Pd -3.78 0.69 0.02", "Pd -0.79 3.62 0.28"]}, {"charge": 0, "method": "HSE06", "net_spin_μB": 1, "structure": "One C lies 0.44 Å inwards and 0.11 Å sideways from a site of Se, with 1 H at 1.10 Å, 1 Se at 1.91 Å and 2 Pd at 2.06 and 2.28 Å. One H lies 0.62 Å outwards and 0.20 Å sideways from a site of Se, with 1 C at 1.10 Å.", "largest_moments_μB": ["C 0.26", "Se 0.13", "Se 0.10", "Pd 0.09", "Pd 0.06"], "Bader_charges_e": ["C -0.46", "H +0.06"], "one_electron_levels_in_the_gap_eV": {"HSE06": ["0.07: up, filled, 65% on Se, 27% on Pd, 6% on C", "0.81: down, empty, 48% on Se, 32% on Pd, 16% on C, 5% on H"], "r²SCAN+rVV10 with spin–orbit coupling": ["0.07: filled", "0.26: empty"]}, "nearest_atoms": ["C -0.09 -0.12 0.27", "H 0.09 0.12 1.32", "Se -1.12 1.24 -0.60", "Pd -0.62 -2.07 -0.10", "Pd 2.02 0.61 -0.19", "Se 1.54 2.80 0.77", "Se 1.58 -2.84 0.66", "Se -2.87 -1.53 -0.83", "Se 2.77 -1.59 -0.93", "Pd -3.47 0.65 -0.03", "Pd -0.64 3.53 0.11"], "next_states_found": [{"higher_by_eV": {"HSE06": 0.19}, "net_spin_μB": 1, "structure": "One Se lies 1.24 Å inwards and 0.28 Å sideways from a site of Se, with 1 C at 1.89 Å and 2 Pd at 2.42 and 2.47 Å. One C lies 1.10 Å inwards and 0.17 Å sideways from a site of Se, with 1 H at 1.10 Å, 1 Se at 1.89 Å and 2 Pd at 2.05 and 2.30 Å. One H lies 0.66 Å beyond the sheet's outer plane of atoms, in line with a site of Se on the sheet's far side along the normal, with 1 C at 1.10 Å. Those two sites are 2.38 Å apart. The sheet bends by 0.3 Å across the cell."}]}, {"charge": -1, "method": "HSE06", "net_spin_μB": 0, "structure": "One C lies 0.47 Å inwards and 0.11 Å sideways from a site of Se, with 1 H at 1.10 Å, 1 Se at 1.98 Å and 2 Pd at 2.11 Å. One H lies 0.60 Å outwards and 0.09 Å sideways from a site of Se, with 1 C at 1.10 Å.", "Bader_charges_e": ["C -0.43", "H +0.02"], "one_electron_levels_in_the_gap_eV": {"HSE06": ["0.11: filled, 68% on Se, 29% on Pd", "0.15: filled, 58% on Se, 34% on Pd, 6% on C", "0.26: filled, 58% on Se, 29% on Pd, 11% on C"], "r²SCAN+rVV10 with spin–orbit coupling": ["0.09 (×2): filled", "0.15 (×2): filled", "0.22 (×2): filled"]}, "charge_correction_eV": 0.66, "nearest_atoms": ["C 0.07 -0.06 0.21", "H -0.07 0.06 1.29", "Se -1.13 1.23 -0.69", "Pd 2.03 0.61 -0.19", "Pd -0.56 -2.04 -0.12", "Se 1.50 2.77 0.75", "Se 1.60 -2.85 0.66", "Se 2.80 -1.58 -0.90", "Se -2.81 -1.47 -0.82", "Pd -3.43 0.68 0.01", "Pd -0.65 3.53 0.00"]}], "lowest_neutral_shapes_of_the_search": [{"method": "r²SCAN+rVV10, roughly, in the small cell", "above_the_lowest_eV": 0.0, "net_spin_μB": 1, "structure": "One C lies 0.46 Å inwards and 0.05 Å sideways from a site of Se, with 1 H at 1.10 Å, 1 Se at 1.94 Å and 2 Pd at 2.08 and 2.18 Å. One H lies 0.62 Å outwards and 0.16 Å sideways from a site of Se, with 1 C at 1.10 Å."}, {"method": "r²SCAN+rVV10, roughly, in the small cell", "above_the_lowest_eV": 1.01, "net_spin_μB": 1, "structure": "One C lies 0.31 Å inwards and 1.16 Å sideways from a site of Se, with 1 H at 1.09 Å, 1 Se at 1.87 Å and 2 Pd at 2.07 and 2.25 Å. From it, that site's other neighbours are 1 Pd at 3.52 Å. One H lies 0.76 Å outwards and 1.19 Å sideways from a site of Se, with 1 C at 1.09 Å. Of the host's atoms, these have drawn together: Pd–Se from 3.58 to 2.57 Å. Of the host's atoms, these have drawn apart: Pd–Se from 2.44 to 3.08 Å. The sheet bends by 0.2 Å across the cell."}], "run_times": ["r²SCAN+rVV10 single point in our DFT code (48 atoms): 26 s on 4 vCPUs (AMD EPYC).", "r²SCAN+rVV10 rough relaxations of the search, up to eight in turn, in our DFT code, 19 runs (49 atoms): 87 to 1,923 s each on 4 vCPUs (AMD EPYC 9755).", "relaxations with a learned potential, and not DFT (49 atoms): 8 s on one shared H100.", "relaxations with the learned potential PET-MAD, and not DFT (49 atoms): 116 s on 16 vCPUs (AMD EPYC).", "r²SCAN+rVV10 single point in our DFT code, 5 runs (72 to 73 atoms): 35 to 165 s each on 16 vCPUs (AMD EPYC, AMD EPYC 9755, Intel Xeon 6975P-C).", "r²SCAN+rVV10 relaxation in our DFT code, 10 runs (73 atoms): 139 to 893 s each on 16 vCPUs (AMD EPYC 9755, Intel Xeon 6975P-C).", "HSE06 single point in our DFT code (72 atoms): 16 s on one H100.", "HSE06 relaxation in our DFT code, 8 runs (73 atoms): 14 to 44 s each on one H100.", "HSE06 search for a lower electronic state in our DFT code, 3 runs (73 atoms): 39 to 53 s each on one H100.", "r²SCAN+rVV10 search for a lower electronic state in our DFT code, 3 runs (73 atoms): 376 to 801 s each on 16 vCPUs (AMD EPYC 9755, Intel Xeon 6975P-C).", "screened hybrid single point in our DFT code (72 atoms): 30 s on one H200.", "screened hybrid single point with a search for a lower electronic state in our DFT code, 3 runs (73 atoms): 51 to 112 s each on one H100.", "rev-vdW-DF2 single point in our DFT code (72 atoms): 33 s on 16 vCPUs (AMD EPYC).", "rev-vdW-DF2 relaxation with a search for a lower electronic state in our DFT code, 3 runs (73 atoms): 121 to 365 s each on 16 vCPUs (AMD EPYC 9755, Intel Xeon Platinum 8488C).", "r²SCAN+rVV10 spin–orbit single point in our DFT code (72 atoms): 17 s on one H100.", "r²SCAN+rVV10 spin–orbit single point with a search for a lower electronic state in our DFT code, 3 runs (73 atoms): 21 to 38 s each on one H100.", "r²SCAN+rVV10 single point in our DFT code (180 atoms): 13 s on one H200.", "r²SCAN+rVV10 relaxation in our DFT code, 3 runs (181 atoms): 26 to 45 s each on one H100."]}